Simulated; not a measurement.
{"formula": "C33H33Fe3MoO3P3", "space_group": "R3", "property": "Mössbauer parameters", "of": {"nucleus": "57Fe"}, "method": {"name": "r²SCAN+rVV10", "program": "dft", "known_error": "In our tests its isomer shifts missed 37 measured ones by 0.07 mm/s on average, and its splittings were typically a quarter off, but far more in FeSi, FeP and FeSe and where d orbitals are nearly degenerate."}, "notes": ["The parameters are for atoms at rest. Velocities are for the γ ray of 14.41 keV. The splitting has the sign of eQVzz, for the excited level's tabulated quadrupole moment Q of +160 mb (Stone, IAEA, INDC(NDS)-0833, 2021).", "The isomer shift is against α-iron, at room temperature, from the density at the nucleus by a straight line that is fitted to the measured shifts of 37 sites.", "The remaining notes are on the crystal's structure and ground state.", "In a crystal of molecules, the gap in r²SCAN+rVV10 was typically 35 to 45% narrower than by G₀W₀ in our tests."], "structure": {"cell": {"a": 19.377, "c": 6.851}, "sites": [["Mo", "3a", 0, 0, 0.0054], ["Fe", "9b", 0.0441, 0.5227, 0.6486], ["H", "9b", 0.0055, 0.9183, 0.5763], ["H", "9b", 0.0089, 0.7208, 0.1342], ["H", "9b", 0.0433, 0.8671, 0.2549], ["H", "9b", 0.0451, 0.2461, 0.3097], ["H", "9b", 0.0531, 0.6197, 0.334], ["H", "9b", 0.0554, 0.3485, 0.8038], ["H", "9b", 0.1358, 0.402, 0.2144], ["H", "9b", 0.1432, 0.4651, 0.5303], ["H", "9b", 0.148, 0.7203, 0.1048], ["H", "9b", 0.174, 0.1288, 0.7836], ["H", "9b", 0.2074, 0.4045, 0.6903], ["C", "9b", 0.0201, 0.4371, 0.4458], ["C", "9b", 0.0353, 0.5992, 0.8371], ["C", "9b", 0.0482, 0.2295, 0.811], ["C", "9b", 0.0574, 0.4972, 0.9298], ["C", "9b", 0.0556, 0.5672, 0.3755], ["C", "9b", 0.0855, 0.8467, 0.2356], ["C", "9b", 0.0915, 0.0244, 0.1749], ["C", "9b", 0.1004, 0.8934, 0.7663], ["C", "9b", 0.1407, 0.7688, 0.1569], ["C", "9b", 0.1545, 0.3581, 0.2146], ["C", "9b", 0.1639, 0.3429, 0.7173], ["P", "9b", 0.0153, 0.9071, 0.7775], ["O", "9b", 0.1446, 0.0419, 0.2813]], "relaxed_in": "r²SCAN+rVV10", "starting_structure": "a measured one from the Crystallography Open Database"}, "values": {"sites": {"Fe": {"isomer_shift_mm_per_s": 0.4, "quadrupole_splitting_mm_per_s": 1.9, "Vzz_1e21_V_per_m2": 11.4, "asymmetry": 0.1, "Vzz_axis": "at 35° to its shortest bond (to C)"}}}, "ground_state": {"method": "r²SCAN+rVV10", "program": "dft", "energy_above_hull_meV_per_atom": 258, "magnetic_order": "none"}, "notes_on_the_results": {"notes": ["By Löwdin's projections, Fe's d orbitals hold 6.88 electrons, and dxy + dx²−y² − (dxz + dyz)/2 − dz² is +0.63, with z along the axis of Vzz. These counts move charge from anions to cations, so they compare only between sites with like neighbours, and to about 0.03 electron. A positive imbalance makes Vzz more positive, but uneven p orbitals, which aren't counted, often outweigh it."]}, "run_times": {"this_property": ["r²SCAN+rVV10 single point with electric field gradients (76 atoms, 54 k-points): 35 s on 16 vCPUs (AMD EPYC).", "r²SCAN+rVV10 single point (76 atoms, 54 k-points): 38 s on 16 vCPUs (AMD EPYC).", "Together these used 19 vCPU-minutes."]}}